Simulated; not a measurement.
{"formula": "TaTe2", "space_group": "R3m", "property": "magnetic ground state among collinear orders", "method": {"name": "r²SCAN+rVV10", "program": "dft", "known_error": "On insulators without a U in our tests, it told rightly whether a magnet has a net moment or is an antiferromagnet in 124 of 135, missed measured ordered moments by 0.4 μB on average, and gave an order to 9 of 22 that really have none. Its competing phases and elements may have used one too. Put on one zero, their energies agreed within 0.13 meV per atom in nine of ten, but about one magnetic run in fifty ended in another state."}, "notes": ["The moments are spins alone, and a site's is that within a sphere whose radius is about 0.4 of its atom's shortest bond.", "The values with spin–orbit coupling rest on a further run, with no atom moved and the spins started along c. All the others leave it out.", "The magnetic orders were compared without spin–orbit coupling, which is strong on Ta, and can change which is lowest."], "caution": "Some of these results are doubtful; see the notes after them.", "structure": {"cell": {"a": 3.687, "c": 21.076}, "sites": [["Ta", "3a", 0, 0, 0], ["Te", "3a", 0, 0, 0.2473], ["Te", "3a", 0, 0, 0.4197]], "relaxed_in": "r²SCAN+rVV10", "starting_structure": "a calculated one from the Alexandria database"}, "values": {"magnetic_order": "antiferromagnetic", "kind_of_order_is_decided_in_this_method": true, "net_moment_μB_per_formula_unit": 0.0, "site_moments_μB": {"Ta": [0.46, -0.46, 0.15, -0.15]}, "with_spin_orbit": {"sizes_of_spin_moments_μB": {"Ta": {"from": 0.14, "to": 0.41}}}, "without_it_on_the_same_k_points": {"sizes_of_spin_moments_μB": {"Ta": {"from": 0.16, "to": 0.46}}}, "list_of_orders": [{"order": "spins opposed in none of the Ta–Ta pairs at 3.69 Å, all at 6.39 Å, none at 7.34 Å and 2/3 at 7.37 Å (0.5 μB on only half of the Ta)", "energy_meV_per_magnetic_atom": -12.1}, {"order": "parallel spins (0.4 μB on Ta)", "energy_meV_per_magnetic_atom": 0}, {"order": "spins opposed in none of the Ta–Ta pairs at 3.69 Å, none at 6.39 Å, all at 7.34 Å and none at 7.37 Å", "energy_meV_per_magnetic_atom": 5.1}, {"order": "no moments", "energy_meV_per_magnetic_atom": 55}]}, "ground_state": {"method": "r²SCAN+rVV10", "program": "dft", "energy_above_hull_meV_per_atom": 21}, "notes_on_the_results": {"notes": ["By their coarse meshes of k-points, the list's energies can be several meV off.", "The crystal lies 21 meV per atom above another structure of this formula, one from the Materials Project in space group C2/m.", "Spins are parallel out to 3.69 Å, and opposed in all of the Ta–Ta pairs at 6.39 Å and in none at 7.34 Å. That leaves out the Ta atoms with smaller moments. The spins form alternating (101) layers, 6.3 Å apart.", "This is the lowest state found from eight collinear starts. The list's distances and energies, per magnetic atom, are from rougher runs with fewer k-points, on the structure relaxed from parallel spins. The order that ends lowest has 1/3 at 3.69 Å, 2/3 at 6.39 Å, 1/6 at 7.34 Å and 2/3 at 7.37 Å opposed. With the two compared states relaxed and with the full k-points, this state lies 12.8 meV per magnetic atom below parallel spins. The atoms that count as magnetic here are half of the Ta.", "In its magnetic order, a distortion strains the crystal by up to 0.3% and shifts atoms by up to 0.01 Å, which is averaged out in the structure that is given.", "Calculated moments can open a gap as narrow as this crystal's in one that is really a metal, as r²SCAN's do in TaSe₂, though a real gap may also be wider.", "A first run with spin–orbit coupling lost most or all of the spin moments, or their order. So the values with the coupling are from a repeat from larger moments, which ended with a free energy 3.6 meV per atom lower. The first runs, with the coupling and without it, were on the DFT code, and the repeats on 0.2.0."]}}